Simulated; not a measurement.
{"formula": "Sc2CrFe3", "space_group": "P6_3/mmc", "property": "plasma frequency and Fermi velocity", "method": {"name": "r²SCAN", "program": "The DFT code and BoltzTraP2 26.3.1", "known_error": "In our tests on 28 metals, its plasma frequencies missed the measured ones by 13% in the median and were mostly too high, most of all in the magnets Fe and FeSn, at 1.7 and 2.6 times the measured."}, "notes": ["BoltzTraP2 interpolated the bands from 105 irreducible k-points. The sums over the Fermi surface are at 300 K, without spin–orbit coupling. The plasma frequency is Drude's, unscreened. All electrons are taken to have one mean free path λ, which isn't calculated. Correlations that make electrons heavier are left out.", "These are the figures of the magnetic order that is given, and can change much with that order.", "The remaining notes are on the crystal's structure and ground state.", "r²SCAN puts the magnetic metals Cr, Fe and Co too low in energy beside many of their compounds, so one that has been made can seem unstable, most of all where that element is among its competing phases.", "r²SCAN can give a metal moments that are too large, or that the real one lacks, and can choose the wrong order."], "structure": {"cell": {"a": 5.04, "c": 8.215}, "sites": [["Sc", "4f", "1/3", "2/3", 0.0647], ["Cr", "2a", 0, 0, 0], ["Fe", "6h", 0.8274, 0.6548, 0.25]], "relaxed_in": "r²SCAN", "starting_structure": "a calculated one from the Alexandria database"}, "values": {"plasma_frequency_eV": 2.96, "rms_fermi_velocity_1e5_m_per_s": 2.74, "resistivity_times_mean_free_path_1e-16_ohm_m2": 18.4, "lowest_plasma_frequency_eV": 2.88, "highest_plasma_frequency_eV": 3.01, "resistivity_times_mean_free_path_along_best_axis_1e-16_ohm_m2": 17.6, "resistivity_times_mean_free_path_along_worst_axis_1e-16_ohm_m2": 20.3, "spin_polarisation_of_current_percent": 54}, "ground_state": {"method": "r²SCAN", "program": "dft", "energy_above_hull_meV_per_atom": 85, "magnetic_order": "ferrimagnetic"}, "notes_on_the_results": {"notes": ["The plasma frequency is 3.01 eV in the ab plane and 2.88 along c, with a root mean square of 2.96.", "The resistivity times λ is 17.6 × 10⁻¹⁶ Ω m² in the ab plane and 20.3 along c, with a harmonic mean of 18.4.", "The mean plasma frequency is 2.60 eV for the majority spin and 1.42 eV for the minority spin, which add in squares. In these sums the two spins have 0.33 and 0.35 states per eV and atom, with root-mean-square velocities of 3.45 and 1.82 × 10⁵ m/s. With one relaxation time, the current's spin polarisation is 54%, in favour of the majority spin."]}, "run_times": {"this_property": ["r²SCAN single point with band energies, 3 runs (12 atoms, 600 k-points, spin-polarised): from 17 s (bands at 48 k-points) to 38 s (bands at 320 k-points) on 16 vCPUs, summing to 79 s.", "BoltzTraP2, band interpolation and Boltzmann transport, 2 runs (12 atoms, 21 bands): 8 s (48 irreducible k-points) and 9 s (105 irreducible k-points) on 4 vCPUs (AMD EPYC).", "Together these used 22 vCPU-minutes."]}}